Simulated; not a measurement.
{"formula": "AlN", "space_group": "P6_3mc", "property": "a dopant's or impurity's charge states, levels and formation energy", "of": {"defect": "interstitial Fe"}, "series": ["Guests between the atoms in AlN (P6_3mc)", "Fe between the atoms in different crystals"], "results": {"r²SCAN": {"method": {"name": "r²SCAN supercell at one k-point, searched from several starting structures in PBEsol, corrected for its size, and set against HSE06's band edges, with the energies of the states that are stable or nearly so from a larger supercell of 156 atoms", "program": "VASP 6.6.1 for the supercells and the alignment of the band edges, and our DFT code for the host's permittivities, gap in HSE06 and competing phases, with our own scripts for the search, the relaxations and the size correction", "known_error": "As it's run here, against 10 measured levels of interstitials (all in Si or Ge), this method was 0.08 eV off on average, or 7% of the gap (18% at worst), where guessing mid-gap is 27% off. Any that it didn't find in the gap (2) count as at its edge. That passed our mark. The tests of the method as it's run here weren't blind: the calculation, and our rules for which values count, were refined after results on those cases had been seen, though nothing was fitted to them. Formation energies were checked only for 8 interstitial 3d metals in Si, and were 0.43 eV (16%) from measured ones on average, and mostly too low.", "formation_energies": "They are VASP's, all lowered by 0.05 eV, which is our DFT code's difference from it on single points at a charge of +1, each with its own elements. That is because VASP's PAW files here are lighter."}, "values": {"host_band_gap_in_HSE06_eV": 5.6, "stable_charges": [3, 2, 1, 0, -1], "transition_levels": [{"charges": "+3/+2", "above_valence_band_eV": 0.45, "below_conduction_band_eV": 5.15}, {"charges": "+2/+1", "above_valence_band_eV": 2.4, "below_conduction_band_eV": 3.19}, {"charges": "+1/0", "above_valence_band_eV": 3.79, "below_conduction_band_eV": 1.81}, {"charges": "0/-1", "above_valence_band_eV": 5.49, "below_conduction_band_eV": 0.11}], "formation_energy_with_fermi_level_at_valence_band_top_eV": {"+4": 1.19, "+3": 0.3, "+2": 0.74, "+1": 3.15, "0": 6.93, "-1": 12.43, "-2": 18.42}, "formation_energy_with_fermi_level_in_mid_gap_eV": 5.95, "growth_for_these_energies": {"favours_the_defect": "most", "chemical_potentials_from_elements_at_0_K_eV": {"Fe": 0.0}, "in_equilibrium_with": ["elemental Fe"]}, "unpaired_electrons": {"+3": 1, "+2": 0, "+1": 3, "0": 2, "-1": 1}, "capture_of_a_carrier": {"charge_before": 0, "captures": "hole", "zero_phonon_line_eV": 3.79, "relaxation_energy_eV": 1.26, "mean_phonon_energy_meV": 61, "huang_rhys_factor": 20.6, "classical_barrier_to_nonradiative_capture_eV": 1.26, "emission_peak_if_radiative_eV": 2.52, "emission_width_at_300_K_eV": 0.72}}, "bader_charges": {"method": "Bader's partition of r²SCAN's density in our DFT code, on VASP's structures and spins, in units of e. They are usually much smaller than formal charges.", "by_the_cell's_charge": {"+3": {"guest": 1.0, "nearest_neighbours": [{"element": "Al", "count": 3, "mean_charge": 2.5, "in_the_perfect_crystal": 2.5}, {"element": "N", "count": 6, "mean_charge": -2.28, "in_the_perfect_crystal": -2.5}]}, "+2": {"guest": 0.68, "nearest_neighbours": [{"element": "Al", "count": 3, "mean_charge": 2.5, "in_the_perfect_crystal": 2.5}, {"element": "N", "count": 6, "mean_charge": -2.35, "in_the_perfect_crystal": -2.5}]}, "+1": {"guest": 0.36, "nearest_neighbours": [{"element": "Al", "count": 6, "mean_charge": 2.49, "in_the_perfect_crystal": 2.5}, {"element": "N", "count": 6, "mean_charge": -2.41, "in_the_perfect_crystal": -2.5}]}, "0": {"guest": -0.27, "nearest_neighbours": [{"element": "Al", "count": 6, "mean_charge": 2.48, "in_the_perfect_crystal": 2.5}, {"element": "N", "count": 3, "mean_charge": -2.4, "in_the_perfect_crystal": -2.5}]}, "−1": {"guest": -0.91, "nearest_neighbours": [{"element": "Al", "count": 3, "mean_charge": 2.46, "in_the_perfect_crystal": 2.5}, {"element": "N", "count": 3, "mean_charge": -2.39, "in_the_perfect_crystal": -2.5}]}}}, "second_code": {"method": "Our DFT code repeated the stable states in r²SCAN as single points on VASP's structures and spins, with its own PAW files and its own energies of the elements. It then searched each for a lower electronic state, with the spin free and the atoms held. The structures, the band edges, any change in a larger supercell and any hydrogen-like estimate are taken from the first calculation, so those aren't checked.", "levels_above_valence_band": {"(+3/+2)": {"VASP_eV": 0.45, "dft_eV": 0.54, "difference_as_percent_of_the_gap": 1.6}, "(+2/+1)": {"VASP_eV": 2.4, "dft_eV": 2.37, "difference_as_percent_of_the_gap": -0.6}, "(+1/0)": {"VASP_eV": 3.79, "dft_eV": 3.79, "difference_as_percent_of_the_gap": 0.2}, "(0/−1)": {"VASP_eV": 5.49, "dft_eV": 5.5, "difference_as_percent_of_the_gap": 0.2}}, "formation_energy_from_the_elements_in_mid_gap": {"VASP_eV": 6.0, "dft_eV": 5.95, "difference_as_percent": -0.8}, "search_by_charge": {"+3": "It found no state more than 0.05 eV lower.", "+2": "It found no state more than 0.05 eV lower.", "+1": "It found no state more than 0.05 eV lower.", "0": "It found no state more than 0.05 eV lower.", "−1": "It found no state more than 0.05 eV lower."}}, "g0w0": {"method": "Our DFT code ran G₀W₀ from r²SCAN, without spin–orbit coupling, on the host's own cell, with a k-mesh of 5×5×3, and on the defect's closed shells, with the supercell's 64 sites and one k-point. A closed shell's quasiparticle gives the level with the atoms held, and our own code corrects that for the cell's size, taking its charge as a point. VASP's energy of the relaxation that follows is added where an electron leaves, and subtracted where one arrives. A level that takes several electrons at once is the mean of its steps. These levels weren't converged in the cell's size or checked against measurements, and a d or f level can depend strongly on the functional from which G₀W₀ starts.", "host's_gap_eV": 6.4, "levels": {"(+3/+2)": {"r²SCAN's_level_as_percent_of_HSE06's_gap": 8, "G₀W₀'s_level_above_its_valence_band_eV": 0.61, "as_percent_of_its_gap": 10, "steps": [{"from_charge": 2, "to_charge": 3, "G₀W₀'s_level_with_the_atoms_held_eV": -0.03, "r²SCAN's_relaxation_energy_eV": 0.54, "change_in_a_larger_supercell_eV": 0.1}]}}}}, "HSE06": {"method": {"name": "HSE06 supercell at one k-point, with the atoms relaxed from where r²SCAN left them after a search in PBEsol, and also from where the other hybrid did, and corrected for its size, with r²SCAN's changes of energy in a larger supercell of 156 atoms", "program": "Our DFT code, after the semilocal runs in VASP 6.6.1, with our own scripts for the search, the relaxations and the size correction", "known_error": "As it's run here, against 9 measured levels of interstitials (all in Si or Ge), this method was 0.13 eV off on average, or 12% of the gap (28% at worst), where guessing mid-gap is 26% off. Any that it didn't find in the gap (2) count as at its edge. That missed our pass mark, since it lacked over a fifth of the levels. It gave no value for 1 more. The tests of the method as it's run here weren't blind: the calculation, and our rules for which values count, were refined after results on those cases had been seen, though nothing was fitted to them."}, "values": {"host_band_gap_eV": 5.6, "stable_charges": [3, 2, 1, 0], "transition_levels": [{"charges": "+3/+2", "above_valence_band_eV": 0.21, "below_conduction_band_eV": 5.39}, {"charges": "+2/+1", "above_valence_band_eV": 2.04, "below_conduction_band_eV": 3.56}, {"charges": "+1/0", "above_valence_band_eV": 4.05, "below_conduction_band_eV": 1.54}], "capture_of_a_carrier": {"charge_before": 0, "captures": "hole", "zero_phonon_line_eV": 4.05, "relaxation_energy_eV": 0.89, "mean_phonon_energy_meV": 73, "huang_rhys_factor": 12.3, "classical_barrier_to_nonradiative_capture_eV": 2.79, "emission_peak_if_radiative_eV": 3.16, "emission_width_at_300_K_eV": 0.64}}}, "DD-RSH-CAM": {"method": {"name": "DD-RSH-CAM supercell at one k-point, with the atoms relaxed from where r²SCAN left them after a search in PBEsol, and also from where the other hybrid did, and corrected for its size, with r²SCAN's changes of energy in a larger supercell of 156 atoms", "program": "Our DFT code, after the semilocal runs in VASP 6.6.1, with our own scripts for the search, the relaxations and the size correction", "known_error": "As it's run here, against 9 measured levels of interstitials (all in Si or Ge), this method was 0.23 eV off on average, or 20% of the gap (54% at worst), and mostly too high, where guessing mid-gap is 26% off. Any that it didn't find in the gap (2) count as at its edge. That missed our pass mark, since it lacked over a fifth of the levels. It gave no value for 1 more. The tests of the method as it's run here weren't blind: the calculation, and our rules for which values count, were refined after results on those cases had been seen, though nothing was fitted to them."}, "values": {"host_band_gap_eV": 6.4, "stable_charges": [3, 2, 1, 0], "transition_levels": [{"charges": "+3/+2", "above_valence_band_eV": 1.05, "below_conduction_band_eV": 5.35}, {"charges": "+2/+1", "above_valence_band_eV": 3.16, "below_conduction_band_eV": 3.24}, {"charges": "+1/0", "above_valence_band_eV": 5.48, "below_conduction_band_eV": 0.91}], "capture_of_a_carrier": {"charge_before": 2, "captures": "electron", "zero_phonon_line_eV": 3.24, "relaxation_energy_eV": 0.79, "mean_phonon_energy_meV": 89, "huang_rhys_factor": 8.8, "classical_barrier_to_nonradiative_capture_eV": 1.9, "emission_peak_if_radiative_eV": 2.45, "emission_width_at_300_K_eV": 0.64}}}}, "agreement": "The functionals r²SCAN, HSE06 and DD-RSH-CAM agree that this defect can turn positive (a donor level), but not on whether it can also turn negative (an acceptor level): in r²SCAN it is stable at a charge of +3, +2, +1, 0 and −1; in HSE06 and DD-RSH-CAM at +3, +2, +1 and 0. A level counts here however deep it is, and needn't dope the crystal. Of the levels that can be compared, (+1/0) differs most: r²SCAN, HSE06 and DD-RSH-CAM put it 68%, 72% and 86% of the way up their gaps, and differ by 18% of the gap. These results aren't independent: the hybrids start from r²SCAN's structures and spins, or from each other's, and try no other charge, and r²SCAN takes HSE06's band edges. At a charge of +3 their spins differ, with a net moment of 1 μB in r²SCAN, 1 μB in HSE06 and 5 μB in DD-RSH-CAM. At a charge of +2 their spins differ, with a net moment of 0 μB in r²SCAN, 0 μB in HSE06 and 4 μB in DD-RSH-CAM.", "formation_energy_from_the_elements_in_mid_gap": {"about": "The guest comes from its element at 0 K, and any atom that it replaces returns to its own, so no compound limits their chemical potentials. The Fermi level is in the middle of HSE06's gap, and each method has its own lowest charge there. The elements have r²SCAN's structures and magnetic orders in each method, but for weak moments and moves worth under 0.05 eV, and any change that r²SCAN found in a larger supercell is added in each. Unless it's noted otherwise, the r²SCAN and rev-vdW-DF2 values are VASP's, shifted by our DFT code's difference from it on single points in r²SCAN. The HSE06 value comes from the same code and supercells as its levels, with no dispersion forces. The rev-vdW-DF2 value comes from single points in VASP on r²SCAN's structures and spins, at each charge within 0.5 eV of the lowest in r²SCAN. HSE06's and rev-vdW-DF2's formation energies haven't been checked against measurements. HSE06's value rests on elemental Fe, and a hybrid is poorly suited to a magnetic metal.", "r²SCAN": {"program": "VASP, shifted towards our DFT code", "charge": 1, "energy_eV": 5.95}, "HSE06": {"program": "our DFT code", "charge": 1, "energy_eV": 5.3, "by_charge_with_fermi_level_at_valence_band_top_eV": {"+3": 0.25, "+2": 0.46, "+1": 2.5, "0": 6.55}}, "rev-vdW-DF2": {"program": "VASP, shifted towards our DFT code", "charge": 1, "energy_eV": 6.16}, "agreement": {"on_the_sign": "they agree", "spread_eV": 0.86, "spread_as_percent_of_the_mean_size": 15}}, "explaining_quantities": {"about": "These are for the first supercell, and the charges that came out stable, except those whose energy is only an estimate. Each functional relaxes from the last one's structure, and stops once it's predicted to gain under 8 meV more (16 in r²SCAN, after its first step), so distances may be a few hundredths of an Å off its own minimum, or still the last one's. One k-point can split bonds that should be equal, by as much as 6% for a soft centre in a narrow gap, and so a splitting of that size doesn't show a real distortion. A guest's move off its site may be false too. Orbitals are Kohn–Sham ones at the supercell's one k-point, which misses the band edges, and count from that functional's own valence-band top with no correction for the cell's charge, so they aren't transition levels. The nearest atoms needn't all be bonded.", "host_band_edges_on_r²SCAN's_structure_with_the_mean_potentials_aligned": {"r²SCAN": {"valence_band_top_eV": 0.0, "conduction_band_bottom_eV": 4.91}, "HSE06": {"valence_band_top_eV": -0.65, "conduction_band_bottom_eV": 4.95}}, "host_static_permittivity_in_r²SCAN_principal_values": [7.8, 7.8, 9.2], "r²SCAN": {"moments_and_shares": "within VASP's atomic spheres", "by_charge": {"+3": {"nearest_atoms_Å": {"N": [2.01, 2.02, 2.02, 2.14, 2.15, 2.15], "Al": [2.22, 2.22, 2.23]}, "largest_move_of_a_host_atom_Å": 0.28, "the_cell's_moment_μB": 1, "moment_on_the_guest_μB": 0.97, "highest_filled_orbital": {"eV": -0.16, "percent_on_the_guest": 58}, "lowest_empty_orbital": {"eV": 1.12, "percent_on_the_guest": 87}}, "+2": {"nearest_atoms_Å": {"N": [2.08, 2.08, 2.08, 2.15, 2.15, 2.15], "Al": [2.17, 2.18, 2.18, 2.57, 2.58, 2.59]}, "largest_move_of_a_host_atom_Å": 0.25, "the_cell's_moment_μB": 0, "highest_filled_orbital": {"eV": 0.7, "percent_on_the_guest": 85}, "lowest_empty_orbital": {"eV": 3.14, "percent_on_the_guest": 80}}, "+1": {"nearest_atoms_Å": {"N": [2.05, 2.06, 2.06, 2.41, 2.41, 2.41], "Al": [2.24, 2.24, 2.24, 2.42, 2.42, 2.43]}, "largest_move_of_a_host_atom_Å": 0.18, "the_cell's_moment_μB": 3, "moment_on_the_guest_μB": 2.62, "highest_filled_orbital": {"eV": 1.93, "percent_on_the_guest": 84}, "lowest_empty_orbital": {"eV": 3.65, "percent_on_the_guest": 89}}, "0": {"nearest_atoms_Å": {"N": [2.03, 2.03, 2.03], "Al": [2.24, 2.24, 2.25, 2.3, 2.3, 2.3]}, "largest_move_of_a_host_atom_Å": 0.14, "the_cell's_moment_μB": 2, "moment_on_the_guest_μB": 1.85, "highest_filled_orbital": {"eV": 2.87, "percent_on_the_guest": 82}, "lowest_empty_orbital": {"eV": 5.35, "percent_on_the_guest": 77}}, "-1": {"nearest_atoms_Å": {"N": [1.88, 2.03, 2.03], "Al": [2.12, 2.13, 2.22, 2.31]}, "largest_move_of_a_host_atom_Å": 0.2, "the_cell's_moment_μB": 1, "moment_on_the_guest_μB": 1.02, "highest_filled_orbital": {"eV": 3.82, "percent_on_the_guest": 78}, "lowest_empty_orbital": {"eV": 5.2, "percent_on_the_guest": 79}}}}, "HSE06": {"moments_and_shares": "Hirshfeld's and Voronoi's, in our DFT code", "by_charge": {"+3": {"nearest_atoms_Å": {"N": [2.0, 2.01, 2.01, 2.12, 2.13, 2.13], "Al": [2.23, 2.23, 2.23]}, "largest_move_of_a_host_atom_Å": 0.29, "the_cell's_moment_μB": 1, "moment_on_the_guest_μB": 1.0, "highest_filled_orbital": {"eV": -0.29, "percent_on_the_guest": 2}, "lowest_empty_orbital": {"eV": 2.78, "percent_on_the_guest": 77}}, "+2": {"nearest_atoms_Å": {"N": [2.07, 2.08, 2.07, 2.13, 2.14, 2.14], "Al": [2.19, 2.19, 2.19, 2.58, 2.58]}, "largest_move_of_a_host_atom_Å": 0.26, "the_cell's_moment_μB": 0, "highest_filled_orbital": {"eV": -0.03, "percent_on_the_guest": 59}, "lowest_empty_orbital": {"eV": 4.72, "percent_on_the_guest": 69}}, "+1": {"nearest_atoms_Å": {"N": [2.05, 2.05, 2.05, 2.38, 2.38, 2.38], "Al": [2.24, 2.24, 2.24, 2.44, 2.44, 2.44]}, "largest_move_of_a_host_atom_Å": 0.2, "the_cell's_moment_μB": 3, "moment_on_the_guest_μB": 2.58, "highest_filled_orbital": {"eV": 1.78, "percent_on_the_guest": 67}, "lowest_empty_orbital": {"eV": 5.39, "percent_on_the_guest": 54}}, "0": {"nearest_atoms_Å": {"N": [2.02, 2.02, 2.02], "Al": [2.26, 2.27, 2.27, 2.29, 2.29, 2.29]}, "largest_move_of_a_host_atom_Å": 0.14, "the_cell's_moment_μB": 2, "moment_on_the_guest_μB": 1.83, "highest_filled_orbital": {"eV": 3.1, "percent_on_the_guest": 62}, "lowest_empty_orbital": {"eV": 6.4, "percent_on_the_guest": 2}}}}, "DD-RSH-CAM": {"moments_and_shares": "Hirshfeld's and Voronoi's, in our DFT code", "by_charge": {"+3": {"nearest_atoms_Å": {"N": [1.95, 1.95, 1.95, 2.3, 2.31, 2.31], "Al": [2.33, 2.33, 2.34]}, "largest_move_of_a_host_atom_Å": 0.31, "the_cell's_moment_μB": 5, "moment_on_the_guest_μB": 4.04, "highest_filled_orbital": {"eV": -0.34, "percent_on_the_guest": 1}, "lowest_empty_orbital": {"eV": 4.34, "percent_on_the_guest": 64}}, "+2": {"nearest_atoms_Å": {"N": [2.02, 2.04, 2.07, 2.28, 2.28, 2.28], "Al": [2.24, 2.25, 2.29, 2.52]}, "largest_move_of_a_host_atom_Å": 0.27, "the_cell's_moment_μB": 4, "moment_on_the_guest_μB": 3.47, "highest_filled_orbital": {"eV": 0.05, "percent_on_the_guest": 46}, "lowest_empty_orbital": {"eV": 5.76, "percent_on_the_guest": 59}}, "+1": {"nearest_atoms_Å": {"N": [2.08, 2.08, 2.08, 2.34, 2.34, 2.34], "Al": [2.21, 2.21, 2.22, 2.46, 2.46, 2.47]}, "largest_move_of_a_host_atom_Å": 0.2, "the_cell's_moment_μB": 3, "moment_on_the_guest_μB": 2.72, "highest_filled_orbital": {"eV": 1.65, "percent_on_the_guest": 66}, "lowest_empty_orbital": {"eV": 7.12, "percent_on_the_guest": 12}}, "0": {"nearest_atoms_Å": {"N": [2.08, 2.08, 2.08, 2.46, 2.46, 2.46], "Al": [2.27, 2.27, 2.27, 2.29, 2.29, 2.3]}, "largest_move_of_a_host_atom_Å": 0.17, "the_cell's_moment_μB": 2, "moment_on_the_guest_μB": 2.38, "highest_filled_orbital": {"eV": 4.08, "percent_on_the_guest": 31}, "lowest_empty_orbital": {"eV": 7.27, "percent_on_the_guest": 1}}}}}, "structure": {"host": {"relaxed_in": "r²SCAN", "relaxed_by": "our DFT code", "cell": {"a": 3.107, "c": 4.979}, "sites": [["Al", "2b", "1/3", "2/3", 0], ["N", "2b", "1/3", "2/3", 0.3816]], "starting_structure": "a measured one from the Crystallography Open Database"}, "defect_in_r²SCAN": {"supercell_vectors_Å": [[7.768, 2.691, -4.979], [-1.554, 8.072, -4.979], [7.768, 2.691, 4.979]], "the_16_nearest_atoms_from_the_guest_by_charge_Å": {"+3": [["N", 1.48, -0.85, 1.06], ["N", -0.01, 1.72, 1.06], ["N", -1.49, -0.85, 1.06], ["N", -1.48, 0.85, -1.29], ["N", 1.49, 0.86, -1.29], ["N", 0.0, -1.72, -1.29], ["Al", 0.0, 2.02, -0.92], ["Al", -1.75, -1.01, -0.92], ["Al", 1.75, -1.01, -0.92], ["Al", 1.62, 0.94, 1.79], ["Al", -0.01, -1.87, 1.79], ["Al", -1.63, 0.94, 1.8], ["Al", -3.11, 1.8, -0.73], ["Al", -0.01, -3.61, -0.76], ["Al", 3.12, 1.81, -0.76], ["Al", -1.55, 0.89, -3.27]], "+2": [["N", 1.52, -0.88, 1.11], ["N", -0.01, 1.76, 1.11], ["N", -1.53, -0.87, 1.11], ["N", -1.5, 0.86, -1.27], ["N", 1.5, 0.87, -1.27], ["N", 0.0, -1.74, -1.27], ["Al", 0.0, 2.0, -0.84], ["Al", -1.74, -1.0, -0.84], ["Al", 1.74, -1.01, -0.84], ["Al", 1.59, 0.93, 1.8], ["Al", -0.01, -1.85, 1.8], ["Al", -1.61, 0.93, 1.8], ["Al", -3.11, 1.79, -0.71], ["Al", 3.11, 1.8, -0.73], ["Al", -0.01, -3.59, -0.73], ["Al", -1.55, 0.89, -3.22]], "+1": [["N", 1.6, -0.92, 0.91], ["N", -1.6, -0.92, 0.91], ["N", -0.01, 1.85, 0.91], ["Al", 0.0, 1.94, -1.12], ["Al", -1.68, -0.97, -1.12], ["Al", 1.68, -0.97, -1.12], ["N", -1.56, 0.9, -1.6], ["N", 1.55, 0.9, -1.6], ["N", 0.0, -1.79, -1.6], ["Al", 1.61, 0.94, 1.54], ["Al", 0.0, -1.87, 1.54], ["Al", -1.62, 0.94, 1.54], ["N", -0.01, -3.6, 0.88], ["N", 3.11, 1.81, 0.88], ["N", -3.13, 1.81, 0.89], ["Al", 3.11, 1.8, -1.01]], "0": [["N", -0.01, 1.92, 0.65], ["N", -1.67, -0.96, 0.65], ["N", 1.67, -0.96, 0.65], ["Al", 1.57, 0.91, 1.31], ["Al", 0.0, -1.82, 1.31], ["Al", -1.58, 0.91, 1.31], ["Al", 1.64, -0.94, -1.31], ["Al", -0.01, 1.89, -1.31], ["Al", -1.64, -0.94, -1.31], ["N", 1.56, 0.9, -1.84], ["N", 0.0, -1.8, -1.84], ["N", -1.57, 0.91, -1.84], ["N", -0.01, -3.59, 0.67], ["N", 3.1, 1.8, 0.67], ["N", 1.55, 0.9, 3.19], ["N", -0.01, -1.79, 3.19]], "-1": [["N", 1.6, -0.92, 0.36], ["N", -1.79, -0.87, 0.4], ["N", -0.14, 1.99, 0.4], ["Al", -0.15, -1.83, 1.07], ["Al", 1.51, 1.04, 1.07], ["Al", -1.71, 0.99, 1.0], ["Al", 1.45, -0.83, -1.6], ["Al", -1.63, -0.74, -1.54], ["Al", -0.17, 1.79, -1.54], ["N", -0.12, -1.76, -2.19], ["N", 1.46, 0.99, -2.19], ["N", -1.77, 1.03, -2.24], ["N", -0.12, -1.76, 2.93], ["N", 1.47, 0.99, 2.93], ["N", -1.69, 0.98, 2.89], ["N", -0.13, -3.56, 0.37]]}}}, "notes": {"on all the methods": ["Charges from +4 to −4 were calculated, in a supercell of 64 atoms whose images lie 9.6 Å apart. There, at one mean-value k-point, away from Γ, VASP relaxed 110 defect structures with PBEsol, and then, with r²SCAN, the best at each charge that the defect held. A relaxation stops, often at its first step in the second functional, once it is predicted to gain under 4 meV more in the first or 8 meV in the second (16 after its first step), and that gain is counted. One that runs out of steps may have up to 50 meV left. The size correction (after Kumagai and Oba) uses a static permittivity of 7.8 to 9.2 by axis. Of the structures in PBEsol, 64 began from random places, at charges of +3, +2, +1, 0, −1 and −2. Where PBEsol left other forms near the best there, the lowest few were relaxed in r²SCAN too. Last, eight in PBEsol began from the best structure of a nearby charge. That stage found no clearly lower state that is counted.", "Only its likeliest places and some random ones were calculated, so a lower one may have been missed.", "A guest that takes a host atom's site, and leaves that atom between the others, can count as this defect too, but the search often misses such forms. The values aren't compared with those of the two as separate defects, which may cost less.", "Only the nearest neighbours are listed, so longer bonds may be left out.", "Every value leaves out spin–orbit coupling, which in r²SCAN hardly changes the host's gap.", "The host was relaxed with its symmetry kept. On a coarser k-mesh that both codes took, VASP's gap with the supercell's PAW files differs from our DFT code's in HSE06 by −0.013 eV (−0.2%), and in DD-RSH-CAM by −0.056 eV (−0.9%). The conduction-band bottom is set by our DFT code's gap, so depths below it from VASP's cells would change by as much against VASP's own.", "DD-RSH-CAM's share of exact exchange comes from the electronic permittivity in r²SCAN, and wasn't made self-consistent. Fitted to the screening in the random-phase approximation on r²SCAN's bands, its inverse range is 1.43 Å⁻¹.", "The search can still miss a lower structure. In 91 settled defects of a random sample, twelve further random starting structures at each charge that they held lowered the least energy at some Fermi level by over 0.1 eV in 11, in r²SCAN's first supercell. The median of those falls was 0.4 eV (17% of the gap), and the largest 1.9 eV. Counting unstable charges too, 27 of 424 states fell by over 0.1 eV. This record's values include no such further random structures.", "To scale any error here, 0.1 eV is 1.8% of this crystal's gap in HSE06. The tests and other runs of ours that the methods' notes cite mostly used earlier builds of the programs."], "on r²SCAN": ["Aligned by the mean electrostatic potential, HSE06's valence-band top lies 0.65 eV below r²SCAN's, and its conduction-band bottom 0.04 eV above r²SCAN's, whose gap is 4.91 eV with the supercell's settings. Unless it is said below, a deep level stays put while those edges move, so its depth changes by that edge's shift.", "With r²SCAN, VASP also relaxed the states that are stable or nearly so in a larger supercell, of 156 atoms whose images lie 12.3 Å apart, and corrected them likewise. That changed their energies by −0.17 eV at +3, −0.07 eV at +2, −0.06 eV at +1, −0.02 eV at 0 and 0.00 eV at −1. The results include those changes, while the structures and the relaxation that follows a capture are the first cell's. Any other charge takes the change of the nearest one that was repeated. Counting from the valence-band top, the first cell alone gave (+3/+2) at 0.35 eV; (+2/+1) at 2.39 eV; (+1/0) at 3.75 eV; (0/−1) at 5.47 eV.", "At a charge of +2, it has 6 N at 2.08 to 2.15 Å and 3 Al at 2.18 Å. At a charge of +1, with three unpaired electrons and 90% of the atoms' spin on one Fe, it has 6 N at 2.05 to 2.41 Å and 6 Al at 2.24 to 2.43 Å. At a charge of +3, with one unpaired electron and 89% of the atoms' spin on one Fe, it has 6 N at 2.01 to 2.15 Å and 3 Al at 2.22 Å. At a charge of 0, with two unpaired electrons and 91% of the atoms' spin on one Fe, it has 3 N at 2.03 Å and 6 Al at 2.24 to 2.30 Å. At a charge of −1, with one unpaired electron and 89% of the atoms' spin on one Fe, it has 3 N at 1.88 to 2.03 Å and 3 Al at 2.12 to 2.22 Å.", "At a charge of 0 the defect can capture a hole from the valence-band top, which frees 3.79 eV. The atoms then move, by 1.9 amu^½ Å in mass-weighted distance, and give 1.26 eV to phonons, so the emission peaks at 2.52 eV. Of that relaxation, 0.25 eV is the correction for the cell's size, mostly for the ions' polarisation beyond it. The motion and its forces are only those within the cell. By the forces that set off that motion, the phonons' mean energy is 61 meV, and so the Huang–Rhys factor is 21. That makes the band 0.66 eV wide at half its height in the cold, and 0.72 eV at 300 K. The two states' parabolas cross 1.3 eV up, which is the classical barrier to capture without light. Any error in HSE06's gap passes into these energies. Stiff modes rule the phonons' mean energy, so the Huang–Rhys factor is a lower bound. This isn't the light of a transition within Fe's own d or f shells, which wasn't calculated. In our tests of an earlier version of this method in GaN, emission peaks were 0.15 to 0.9 eV too low, or 4 to 26% of its gap.", "Where Fe has a partly filled d or f shell, its levels are less sure, since r²SCAN misplaces such a shell.", "With the Fermi level at the valence-band top, the formation energy is 24.83 eV at a charge of −3 and 30.70 eV at −4. By these runs those charges are never stable, and in a larger cell the defect may not keep them.", "At a charge of +4, where it isn't stable, the last carriers may be the band's own, which only so small a cell holds near the defect. The size correction reaches 4.7 eV in the first supercell, so the energy at a charge of +4 and +3 is less sure. The level (+3/+2) lies inside r²SCAN's own valence band, and would leave the gap if it moved with that edge to HSE06's. The level (0/−1) lies so near the conduction-band bottom that the charge −1 may not be stable. HSE06 often makes so wide a gap too narrow, by a few tenths of an eV or, in the widest, by over 2 eV, so levels may lie further from one edge or both than is given, and one just inside the true gap may be missed. The edges' error also passes into the formation energies of charged states, and of those with a shallow or localised carrier.", "The chemical potentials rest on energies at 0 K in r²SCAN, by our DFT code, of the elements, the host and any competing phases, each relaxed within its symmetry and searched for lower magnetic states in small cells. Those phases were picked from lists of known and predicted crystals by earlier calculations and learned potentials' estimates, so one may have been missed. Unmeasured cells that seem to be only the host with a little of the guest weren't counted."], "on HSE06": ["Our DFT code then relaxed the perfect cell and twelve of the defect's structures in HSE06, on the same lattice. The perfect cell's atoms hardly moved. The valence-band top and the gap of 5.60 eV are HSE06's by our DFT code for the crystal's own cell, whose atoms were relaxed likewise, but on a k-mesh and with its symmetry kept. That hardly changed the gap.", "At each structure's end our DFT code searched for a lower electronic state, with the net spin free. The atoms were held in that search, so it can miss a state that is lower only once they have moved. For the states that count it found none more than 0.03 eV lower.", "At a charge of +2 the defect was also relaxed from the structure and spin that it has in DD-RSH-CAM, which gave no clearly lower state that it holds tightly.", "With r²SCAN, VASP also relaxed the states that are stable or nearly so in a larger supercell, of 156 atoms whose images lie 12.3 Å apart, and corrected them likewise. That changed their energies by −0.17 eV at +3, −0.07 eV at +2, −0.06 eV at +1, −0.02 eV at 0 and 0.00 eV at −1. HSE06 wasn't run in that cell, and its energies at those charges are given the same changes. Any other charge takes the change of the nearest one that was repeated.", "As the Fermi level rises through the gap, the defect's charge goes from +3 to +2, then +1, then 0. (+3/+2) lies 0.21 eV above the valence-band top and 5.39 eV below the conduction-band bottom. (+2/+1) lies 2.04 eV above the valence-band top and 3.56 eV below the conduction-band bottom. (+1/0) lies 4.05 eV above the valence-band top and 1.54 eV below the conduction-band bottom. No negative state was found to be stable in the gap (though the crossing (0/−1) lies only 0.10 eV inside the conduction band).", "Counting from the valence-band top, the study from r²SCAN's energies, in the same gap, has (+3/+2) at 0.45 eV; (+2/+1) at 2.40 eV; (+1/0) at 3.79 eV; (0/−1) at 5.49 eV.", "At a charge of +2, it has 6 N at 2.07 to 2.14 Å and 3 Al at 2.19 Å. At a charge of +3, with one unpaired electron and 88% of the atoms' spin on one Fe, it has 6 N at 2.00 to 2.13 Å and 3 Al at 2.23 Å. At a charge of +1, with three unpaired electrons and 86% of the atoms' spin on one Fe, it has 6 N at 2.05 to 2.38 Å and 6 Al at 2.24 to 2.44 Å. At a charge of 0, with two unpaired electrons and 87% of the atoms' spin on one Fe, it has 3 N at 2.02 Å and 6 Al at 2.26 to 2.29 Å.", "The defect's own relaxation in HSE06 gained 0.04 eV at +4, 0.02 eV at +3, 0.01 eV at +2, 0.01 eV at +1, 0.01 eV at 0, 0.01 eV at −1, 0.01 eV at −2, 0.03 eV at −3 and 0.03 eV at −4.", "At a charge of 0 the defect can capture a hole from the valence-band top, which frees 4.05 eV. The atoms then move, by 1.9 amu^½ Å in mass-weighted distance, and give 0.89 eV to phonons, so the emission peaks at 3.16 eV. Of that relaxation, 0.26 eV is the correction for the cell's size, mostly for the ions' polarisation beyond it. The motion and its forces are only those within the cell. By the forces that set off that motion, the phonons' mean energy is 73 meV, and so the Huang–Rhys factor is 12. That makes the band 0.60 eV wide at half its height in the cold, and 0.64 eV at 300 K. The two states' parabolas cross 2.8 eV up, which is the classical barrier to capture without light. Any error in HSE06's gap passes into these energies. Stiff modes rule the phonons' mean energy, so the Huang–Rhys factor is a lower bound. This isn't the light of a transition within Fe's own d or f shells, which wasn't calculated. This hybrid's light, as it's calculated here, wasn't checked against measurement.", "Where Fe has a partly filled d or f shell, its levels are less sure, since its starting structures and spins come from semilocal functionals, and a hybrid too can misplace such a shell. That near the valence-band top, and at so high a charge, (+3/+2) may not lie in the gap at all, given the error of the correction for the cell's size.", "HSE06 often makes so wide a gap too narrow, by a few tenths of an eV or, in the widest, by over 2 eV, so levels may lie further from one edge or both than is given, and one just inside the true gap may be missed."], "on DD-RSH-CAM": ["Our DFT code then relaxed the perfect cell and 14 of the defect's structures in DD-RSH-CAM, on the same lattice. The perfect cell's atoms hardly moved. The valence-band top and the gap of 6.40 eV are DD-RSH-CAM's by our DFT code for the crystal's own cell, whose atoms were relaxed likewise, but on a k-mesh and with its symmetry kept. That hardly changed the gap. DD-RSH-CAM's share of exact exchange falls from 100% at short range to 24% at long range, which is the inverse of the crystal's electronic permittivity, and is half way between at 0.3 Å.", "At each structure's end our DFT code searched for a lower electronic state, with the net spin free. The atoms were held in that search, so it can miss a state that is lower only once they have moved. At a charge of +4 it found a state 0.58 eV lower, with a net moment of 4.0 μB, which isn't counted, since a carrier is in a band or a wide orbital there, which gains too much by exchange with itself in so small a cell. At a charge of +3 the state that counts is that search's, with five unpaired electrons, and lies 1.57 eV below the state with one unpaired electron from which the search began, which is part of its gain on relaxing. At a charge of +2 the state that counts is that search's, with four unpaired electrons, and lies 1.12 eV below the state with no net spin from which the search began, which is part of its gain on relaxing. At a charge of −2 the state that counts is that search's, with two unpaired electrons, and lies 0.82 eV below the state with no net spin from which the search began, which is part of its gain on relaxing. At a charge of −4 the state that counts is that search's, with opposed moments and no net spin, and lies 0.82 eV below the state with no net spin from which the search began, which is part of its gain on relaxing.", "At a charge of +3 the defect was also relaxed from the structure and spin that it has in HSE06, which gave no clearly lower state that it holds tightly. At a charge of +2 the defect was also relaxed from the structure and spin that it has in HSE06, which gave no clearly lower state that it holds tightly.", "With r²SCAN, VASP also relaxed the states that are stable or nearly so in a larger supercell, of 156 atoms whose images lie 12.3 Å apart, and corrected them likewise. That changed their energies by −0.17 eV at +3, −0.07 eV at +2, −0.06 eV at +1, −0.02 eV at 0 and 0.00 eV at −1. DD-RSH-CAM wasn't run in that cell, and its energies at those charges are given the same changes. Any other charge takes the change of the nearest one that was repeated.", "As the Fermi level rises through the gap, the defect's charge goes from +3 to +2, then +1, then 0. (+3/+2) lies 1.05 eV above the valence-band top and 5.35 eV below the conduction-band bottom. (+2/+1) lies 3.16 eV above the valence-band top and 3.24 eV below the conduction-band bottom. (+1/0) lies 5.48 eV above the valence-band top and 0.91 eV below the conduction-band bottom. No negative state was found to be stable in the gap.", "Counting from the valence-band top, the study from r²SCAN's energies, in HSE06's gap of 5.6 eV, has (+3/+2) at 0.45 eV; (+2/+1) at 2.40 eV; (+1/0) at 3.79 eV; (0/−1) at 5.49 eV. That puts (+3/+2) 5.15 eV, (+2/+1) 3.19 eV, (+1/0) 1.81 eV and (0/−1) 0.11 eV below HSE06's conduction-band bottom.", "At a charge of +2, with four unpaired electrons and 87% of the atoms' spin on one Fe, it has 6 N at 2.02 to 2.28 Å and 3 Al at 2.24 to 2.29 Å. At a charge of +3, with five unpaired electrons and 81% of the atoms' spin on one Fe, it has 6 N at 1.95 to 2.31 Å and 3 Al at 2.34 Å. At a charge of +1, with three unpaired electrons and 91% of the atoms' spin on one Fe, it has 6 N at 2.08 to 2.34 Å and 6 Al at 2.21 to 2.47 Å. At a charge of 0, with two unpaired electrons and 80% of the atoms' spin on one Fe, it has 6 N at 2.08 to 2.46 Å and 6 Al at 2.27 to 2.30 Å.", "The defect's own relaxation in DD-RSH-CAM gained 0.04 eV at +4, 1.61 eV at +3, 1.14 eV at +2, 0.03 eV at +1, 0.13 eV at 0, 0.14 eV at −1, 0.86 eV at −2, 0.51 eV at −3 and 0.93 eV at −4.", "At a charge of +2 the defect can capture an electron from the conduction-band bottom, which frees 3.24 eV. The atoms then move, by 1.0 amu^½ Å in mass-weighted distance, and give 0.79 eV to phonons, so the emission peaks at 2.45 eV. Of that relaxation, 0.27 eV is the correction for the cell's size, mostly for the ions' polarisation beyond it. The motion and its forces are only those within the cell. By the forces that set off that motion, the phonons' mean energy is 89 meV, and so the Huang–Rhys factor is 8.8. That makes the band 0.62 eV wide at half its height in the cold, and 0.64 eV at 300 K. The two states' parabolas cross 1.9 eV up, which is the classical barrier to capture without light. Any error in DD-RSH-CAM's gap passes into these energies. Stiff modes rule the phonons' mean energy, so the Huang–Rhys factor is a lower bound. This isn't the light of a transition within Fe's own d or f shells, which wasn't calculated. This hybrid's light, as it's calculated here, wasn't checked against measurement.", "Where Fe has a partly filled d or f shell, its levels are less sure, since its starting structures and spins come from semilocal functionals, and a hybrid too can misplace such a shell."]}, "run_times": ["HSE06 single point, with a search for lower states, in our DFT code (64 atoms): 76 s on 8 vCPUs (AMD EPYC).", "HSE06 relaxation, with a search for lower states, in our DFT code, 12 runs (64 to 65 atoms): 37 to 1,578 s each on 8 vCPUs (AMD EPYC, Intel Xeon).", "HSE06 band edges of the host in our DFT code, 2 runs (4 atoms): 5 to 7 s each on 16 vCPUs (AMD EPYC, Intel Xeon).", "HSE06 relaxation of the host's own cell in our DFT code (4 atoms): 16 s on 8 vCPUs (Intel Xeon).", "DD-RSH-CAM single point, with a search for lower states, in our DFT code (64 atoms): 127 s on 8 vCPUs (AMD EPYC).", "DD-RSH-CAM relaxation, with a search for lower states, in our DFT code, 13 runs (64 to 65 atoms): 60 to 3,117 s each on 8 vCPUs (AMD EPYC, Intel Xeon).", "DD-RSH-CAM band edges of the host in our DFT code (4 atoms): 6 s on 16 vCPUs (AMD EPYC).", "DD-RSH-CAM relaxation of the host's own cell in our DFT code (4 atoms): 20 s on 8 vCPUs (Intel Xeon).", "HSE06 relaxation, with a search for lower states, in our DFT code (65 atoms): 24 s on one H200.", "HSE06 single point, with a search for lower states, in our DFT code (65 atoms): 11 s on one H200.", "DD-RSH-CAM relaxation, with a search for lower states, in our DFT code, 2 runs (65 atoms): 56 to 66 s each on one H200.", "DD-RSH-CAM single point, with a search for lower states, in our DFT code (65 atoms): 22 s on one H200.", "HSE06 single point of a reference in our DFT code (1 atoms): 76 s on 8 vCPUs (AMD EPYC).", "r²SCAN single point, with a search for lower states, in our DFT code, 6 runs (64 to 65 atoms): 32 to 145 s each on 8 vCPUs (AMD EPYC).", "r²SCAN single point of a reference in our DFT code (1 atoms): 4 s on 8 vCPUs (AMD EPYC).", "G₀W₀ of the host in our DFT code (4 atoms): 4 s on 16 vCPUs (AMD EPYC).", "G₀W₀ of a doped supercell in our DFT code (65 atoms): 17 s on 16 vCPUs (AMD EPYC)."]}